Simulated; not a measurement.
{"formula": "Cr4GeC2As", "space_group": "P-6m2", "property": "magnetic ground state among collinear orders", "method": {"name": "r²SCAN", "program": "dft", "known_error": "On metals of V to Ni other than oxides and halides in our tests, it told rightly whether a magnet has a net moment or is an antiferromagnet in 82 of 96, made strong magnets' net moments 14% too large on average, and gave moments to 13 of 22 that have no magnetic order. Its competing phases and elements may have used any of our builds. Put on one zero, their energies agreed within 0.13 meV per atom in nine of ten, but about one magnetic run in fifty ended in another state."}, "notes": ["The moments are spins alone, and a site's is that within a sphere whose radius is about 0.4 of its atom's shortest bond.", "A label such as Cr1 counts that element's sites, in the structure's order.", "The polarisation is averaged over about 0.1 eV.", "Moments that are too large can reverse the polarisation's sign, as they do in iron.", "r²SCAN puts the magnetic metals Cr, Fe and Co too low in energy beside many of their compounds, so one that has been made can seem unstable, most of all where that element is among its competing phases.", "In our tests r²SCAN made most magnetic metals' net moments too large, a few by over half. A weak moment can be several times too large, and even a large one may not be real."], "caution": "Some of these results are doubtful; see the notes after them.", "structure": {"cell": {"a": 3.082, "c": 11.616}, "sites": [["Cr", "2g", 0, 0, 0.3437], ["Cr", "2h", "1/3", "2/3", 0.17], ["Ge", "1a", 0, 0, 0], ["C", "2i", "2/3", "1/3", 0.2548], ["As", "1d", "1/3", "2/3", 0.5]], "relaxed_in": "r²SCAN", "starting_structure": "a calculated one from the Open Quantum Materials Database"}, "values": {"magnetic_order": "ferrimagnetic", "kind_of_order_is_decided_in_this_method": true, "net_moment_μB_per_formula_unit": 0.1, "magnetisation_T": 0.012, "site_moments_μB": {"Cr1": 2.0, "Cr2": -1.94, "Ge": 0.1, "As": -0.13}, "spin_polarisation_at_fermi_level_percent": 32, "list_of_orders": [{"order": "the ground state's order (spins opposed in all of the Cr1–Cr2 pairs at 2.77 Å, none of the Cr1–Cr1 pairs at 3.65 Å and none of the Cr2–Cr2 pairs at 3.92 Å)", "energy_meV_per_magnetic_atom": -85}, {"order": "spins opposed in all of the Cr1–Cr2 pairs at 2.77 Å, all of the Cr1–Cr1 pairs at 3.65 Å and none of the Cr2–Cr2 pairs at 3.92 Å", "energy_meV_per_magnetic_atom": -68}, {"order": "spins opposed in all of the Cr1–Cr2 pairs at 2.77 Å, none of the Cr1–Cr1 pairs at 3.65 Å and all of the Cr2–Cr2 pairs at 3.92 Å", "energy_meV_per_magnetic_atom": -58}, {"order": "parallel spins", "energy_meV_per_magnetic_atom": 0}]}, "ground_state": {"method": "r²SCAN", "program": "dft", "energy_above_hull_meV_per_atom": 43}, "notes_on_the_results": {"notes": ["By their coarse meshes of k-points, the list's energies can be several meV off.", "Spins are opposed in all of the Cr1–Cr2 pairs at 2.69 Å and in none of the Cr1–Cr1 pairs at 3.08 Å.", "This is the lowest state found from 24 collinear starts. The list's distances and energies, per Cr, are from rougher runs with fewer k-points, on the structure relaxed from parallel spins. With the two compared states relaxed and with the full k-points, this state lies 111 meV per Cr below parallel spins. The list leaves out further states, from −30 up."]}}